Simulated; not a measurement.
{"formula": "NaBr·2H2O", "space_group": "P2_1/c", "property": "point defect", "of": {"defect": "H vacancy", "site": ["H", "4e", 0.3707, 0.5135, 0.2392]}, "method": {"name": "HSE06 supercell at one k-point, with the atoms held where r²SCAN+rVV10 left them after a search in PBEsol, and corrected for its size", "program": "VASP 6.6.1, with our DFT code for the band gap and the permittivities, and pydefect 0.10.1 for the correction"}, "notes": ["Only the nearest neighbours are listed, so longer bonds may be left out.", "The remaining notes are on the crystal's structure and ground state.", "The gap in r²SCAN+rVV10 is typically 20 to 30% too narrow, by our tests."], "caution": "Some of these results are doubtful; see the notes after them.", "structure": {"cell": {"a": 6.553, "b": 10.271, "c": 6.637, "beta": 115.31}, "sites": [["Na", "4e", 0.0099, 0.1674, 0.4533], ["O", "4e", 0.2073, 0.6851, 0.8303], ["O", "4e", 0.2211, 0.0115, 0.7234], ["H", "4e", 0.2183, 0.5969, 0.7807], ["H", "4e", 0.2434, 0.0405, 0.8714], ["H", "4e", 0.3609, 0.7036, 0.9373], ["H", "4e", 0.3707, 0.5135, 0.2392], ["Br", "4e", 0.2948, 0.1195, 0.2182]], "relaxed_in": "r²SCAN+rVV10", "starting_structure": "a calculated one from the Materials Project"}, "values": {"host_band_gap_eV": 5.74, "stable_charges": [1, 0, -1], "transition_levels": [{"charges": "+1/0", "above_valence_band_eV": 1.66, "below_conduction_band_eV": 4.08}, {"charges": "0/-1", "above_valence_band_eV": 2.05, "below_conduction_band_eV": 3.69}]}, "ground_state": {"method": "r²SCAN+rVV10", "program": "our DFT code", "energy_above_hull_meV_per_atom": 0, "magnetic_order": "none"}, "notes_on_the_results": {"notes": ["Charges from +1 to −1 were calculated, in a supercell of 96 atoms whose images lie 10.3 Å apart. There, at one mean-value k-point, away from Γ, VASP relaxed seven defect structures with PBEsol, and then, with r²SCAN+rVV10, the best at each charge that the defect held. A relaxation stops, often at its first step in the second functional, once it is predicted to gain under 4 meV more in the first or 8 meV in the second, and that gain is counted. One that runs out of steps may have up to 50 meV left. The size correction (after Kumagai and Oba) uses a static permittivity of 4.0 to 5.4 by axis. Of three sites it is on the one that is lowest at a charge of −1, by 0.02 and 0.06 eV in PBEsol. Its other charges were started only there, and on another site its levels may differ. Of the four sites that H has, only three were calculated.", "VASP then ran HSE06 on three of the defect's structures and on the perfect cell, with the atoms held. Those are the states that were stable in r²SCAN or might become so, and the hybrid hasn't tested any other charge. The valence-band top is the perfect cell's highest level, moved by r²SCAN's step from its k-point to the true top, and the gap of 5.7 eV is HSE06's by our DFT code.", "As the Fermi level rises through the gap, the defect's charge goes from +1 to 0, then −1. (+1/0) lies 1.66 eV above the valence-band top and 4.08 eV below the conduction-band bottom. (0/−1) lies 2.05 eV above the valence-band top and 3.69 eV below the conduction-band bottom.", "Counting from the valence-band top, the study from r²SCAN+rVV10's energies, in the same gap, has (+1/0) at 1.35 eV; (0/−1) at 2.04 eV.", "At a charge of −1, one H atom nearby moves 1.1 Å, to lie between two empty sites, and then has 2 O at 1.19 to 1.25 Å. At a charge of 0, with one unpaired electron and 72% of the atoms' spin on one O, its nearest O (at first 0.97 Å away) moves about 0.25 Å inwards. At a charge of +1, one Br atom nearby moves 1.2 Å towards the site, and then has 1 O at 1.84 Å.", "In the study in r²SCAN, the last hole at a charge of +1 is bound hardly more deeply, if at all, than one that traps itself in the perfect crystal, which gains 1.37 eV with its self-interaction avoided. So it may belong or pass to the host, and that charge may not be stable. HSE06 often makes so wide a gap too narrow, by a few tenths of an eV or, in the widest, by over 2 eV, so levels may lie further from one edge or both than is given, and one just inside the true gap may be missed."], "on_the_method": {"known_error": "This sort of defect wasn't checked systematically, but donors' levels deeper than 0.1 eV were 0.3 eV from measured ones on average, and anion vacancies' 0.5 eV."}}, "run_times": {"this_property": ["Our DFT code, r²SCAN single point (32 atoms, 24 k-points): 12 s on 4 vCPUs (AMD EPYC).", "Our DFT code, r²SCAN single point (32 atoms, 96 k-points): 10 s on 16 vCPUs (AMD EPYC).", "Our DFT code, r²SCAN single point with band energies, 3 runs (32 atoms, 24 k-points): from 6 s (bands at 20 k-points) to 9 s (bands at 86 k-points) on 16 vCPUs (AMD EPYC), summing to 23 s.", "Our DFT code, HSE06 single point with band energies (32 atoms, 20 k-points, bands at 2 k-points): 92 s on 16 vCPUs (Intel Xeon).", "Our DFT code, r²SCAN single point with band energies (32 atoms, 48 k-points, bands at 4 k-points): 5 s on 16 vCPUs (AMD EPYC).", "Our DFT code, r²SCAN DFPT Γ-point phonons, permittivity and Born charges with their ground state (32 atoms, 24 k-points, further k-points of its own for the field's response): 45 s on 16 vCPUs (Intel Xeon).", "pydefect, finite-size charge corrections, 8 runs: 2 to 3 s each on 4 vCPUs, summing to 17 s.", "Its runs, timed or not, include those on the perfect crystal, and the semilocal search for the defect's structures."]}}